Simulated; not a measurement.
{"formula": "RbBa2Mn2F11", "space_group": "I4/mmm", "property": "electric field gradients and quadrupole couplings", "method": {"name": "r²SCAN+U (U = 1.7 eV on Mn)", "program": "dft", "known_error": "In our tests on 74 crystals, none a known magnet or with a U, 83 quadrupole couplings lay typically 10% from the measured ones, but small ones can be far off, and in four salts with nearly degenerate d orbitals Fe's Mössbauer splittings were mostly 1.6 to 3 times too large."}, "notes": ["The gradients are for atoms at rest. Vzz is the tensor's principal value of largest size. A coupling is the size of eQVzz/h, for the isotope's tabulated quadrupole moment Q (Stone, IAEA, INDC(NDS)-0833, 2021). A site's number counts its element's sites in the structure's order.", "The gradients are those of the magnetic state, whose order, uneven filling of the orbitals or slight distortion can give a site a gradient or an asymmetry that the structure's symmetry forbids. Where it makes a site's atoms differ, the largest is given. An NQR line leaves out the hyperfine field of that order, which would split it.", "The remaining notes are on the crystal's structure and ground state.", "In our tests on five chlorides and bromides, the gap in r²SCAN with a U was up to 1.5 eV too narrow. We have tested no fluoride, whose gap may be several eV too narrow.", "r²SCAN+U can choose the wrong magnetic order, or give one to a crystal that really has none."], "caution": "The crystal's structure or ground state is in some doubt; see the notes after the results.", "values": {"sites": {"Rb": {"Vzz_1e21_V_per_m2": -3.68, "asymmetry": 0.0, "isotope": "87Rb", "quadrupole_coupling_size_MHz": 11.9, "highest_NQR_line_MHz": 5.94}, "Ba": {"Vzz_1e21_V_per_m2": -2.33, "asymmetry": 0.0, "isotope": "137Ba", "quadrupole_coupling_size_MHz": 13.3, "highest_NQR_line_MHz": 6.64}, "Mn": {"Vzz_1e21_V_per_m2": -9.1, "asymmetry": 0.0, "Vzz_axis": "along c (towards a neighbouring F)", "isotope": "55Mn", "quadrupole_coupling_size_MHz": 72.6, "highest_NQR_line_MHz": 21.8}, "F1": {"Vzz_1e21_V_per_m2": 8.45, "asymmetry": 0.0}, "F2": {"Vzz_1e21_V_per_m2": 0.45, "asymmetry": 0.0}, "F3": {"Vzz_1e21_V_per_m2": 8.28, "asymmetry": 0.12}}}, "structure": {"cell": {"a": 5.722, "c": 16.478}, "sites": [["Rb", "2a", 0, 0, 0], ["Ba", "4d", 0, 0.5, 0.25], ["Mn", "4e", 0, 0, 0.3795], ["F", "2b", 0, 0, 0.5], ["F", "4e", 0, 0, 0.2495], ["F", "16m", 0.2298, 0.2298, 0.3683]], "relaxed_in": "r²SCAN+U (U = 1.7 eV on Mn)", "starting_structure": "a calculated one, made by putting other elements into a structure from the Materials Project or the Crystallography Open Database and relaxing it with the learned potential PET-OMat"}, "ground_state": {"method": "r²SCAN+U", "program": "dft", "energy_above_hull_meV_per_atom": 17, "magnetic_order": "antiferromagnetic"}, "notes_on_the_results": {"notes": ["By Löwdin's projections, Mn's d orbitals hold 4.89 electrons, and dxy + dx²−y² − (dxz + dyz)/2 − dz² is −0.56, with z along the axis of Vzz. These counts move charge from anions to cations, so they compare only between sites with like neighbours, and to about 0.03 electron. A positive imbalance makes Vzz more positive, but uneven p orbitals, which aren't counted, often outweigh it.", "The remaining notes are on the crystal's structure and ground state.", "The electrons with a U may settle in several states, and this is the lowest that a search found in this cell."]}, "run_times": {"this_property": ["r²SCAN+U single point with electric field gradients (32 atoms, 100 k-points, spin-polarised): 61 s on 16 vCPUs (Intel Xeon).", "r²SCAN+U single point (32 atoms, 100 k-points, spin-polarised): 80 s on 16 vCPUs (Intel Xeon).", "Together these used 38 vCPU-minutes."]}}